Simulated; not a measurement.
{"formula": "RhSF", "space_group": "P2_1/c", "property": "band gap under pressure", "method": {"name": "r²SCAN, from cells of slightly less and more volume with the shape and atoms relaxed, at 0 K", "program": "dft", "known_error": "In our tests of r²SCAN on nine mostly stiff crystals without moments, the gap's dE/d ln V was on average 1.0 eV from the measured one and its dE/dP 7 meV per GPa, though a soft crystal's error per GPa can be many times that."}, "caution": "Some of these results are doubtful; see the notes after them.", "values": {"gap_slope_with_pressure_meV_per_GPa": 2.0, "gap_slope_with_log_volume_eV": -0.24, "least_direct_gap_slope_with_log_volume_eV": 0.21, "hydrostatic_bulk_modulus_GPa": 117}, "structure": {"cell": {"a": 6.02, "b": 5.179, "c": 5.937, "beta": 110.51}, "sites": [["Rh", "4e", 0.243, 0.0075, 0.2587], ["S", "4e", 0.1416, 0.1117, 0.8667], ["F", "4e", 0.3975, 0.6655, 0.1144]], "relaxed_in": "r²SCAN", "starting_structure": "a calculated one from the Alexandria database"}, "ground_state": {"method": "r²SCAN", "program": "dft", "energy_above_hull_meV_per_atom": 90, "band_gap_eV": 0.71, "magnetic_order": "none"}, "notes_on_the_results": {"notes": ["With 2% less and more volume (steps of 0.02 in ln V), and the shape and atoms relaxed, the pressure changes by +2.49 and −2.20 GPa, which is a bulk modulus of 117 GPa. Each 1% of volume changes a by 0.24%, b by 0.40% and c by 0.47%, and the angles too.", "The r²SCAN gap changes by +5 meV when squeezed and by −4 meV when stretched, so dE/d ln V is −0.24 eV and dE/dP is 2.0 meV per GPa.", "The least direct gap changes by −4 meV when squeezed and by +5 meV when stretched, so its dE/d ln V is 0.21 eV and its dE/dP is −1.8 meV per GPa.", "A slope of under 1 eV in the volume is within the method's error, so even its sign is unsure.", "The remaining notes are on the crystal's structure and ground state.", "The crystal lies 90 meV per atom above another structure of this formula, one built by analogy with a form of RhSeF, in space group P3m1.", "In our tests on compounds of Rh, Ir, Pd, Pt or Au with oxygen or a halogen, so narrow a gap in r²SCAN was typically 45 to 65% narrower than HSE06's, which may itself be too wide."]}, "run_times": {"this_property": ["r²SCAN relaxation in a fixed cell, 7 runs (12 atoms, 240 k-points): from 13 s (5 steps) to 26 s (4 steps) on 16 vCPUs, summing to 2.2 min.", "r²SCAN single point with band energies (12 atoms, 150 k-points, bands at 80 k-points): 9 s on 16 vCPUs (Intel Xeon).", "r²SCAN single point with band energies, 2 runs (12 atoms, 120 k-points, bands at 58 k-points): 15 to 17 s each on 4 vCPUs (Intel Xeon).", "Together these used 39 vCPU-minutes."]}}